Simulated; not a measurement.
{"formula": "YRu2", "space_group": "P6_3/mmc", "property": "Mössbauer parameters", "of": {"nucleus": "99Ru"}, "method": {"name": "r²SCAN", "program": "dft", "known_error": "In our tests its isomer shifts missed 11 measured ones by 0.06 mm/s on average, of a range of 1.9."}, "notes": ["The parameters are for atoms at rest. Velocities are for the γ ray of 89.4 keV. The coupling is eQVzz, for the excited level's tabulated quadrupole moment Q of +231 mb (Stone, IAEA, INDC(NDS)-0833, 2021). A site's number counts its element's sites in the structure's order.", "The hyperfine field rests on the calculated magnetic order, leaves out its orbital and dipolar parts, which can be as large, and isn't given as a value. In our tests on two oxides, with parallel spins, it was 0.9 and 2.9 times the measured one.", "The isomer shift is against Ru metal, from the density at the nucleus by a straight line that is fitted to the measured shifts of 11 sites. Four of those are complex ions, which we calculated in salts of our own choice. We haven't compared this nucleus's calculated couplings with measured ones.", "The gradients are those of the magnetic state, whose order, uneven filling of the orbitals or slight distortion can give a site a gradient or an asymmetry that the structure's symmetry forbids."], "caution": "Some of these results are doubtful; see the notes after them.", "values": {"sites": {"Ru1": {"isomer_shift_mm_per_s": 0.02, "quadrupole_coupling_mm_per_s": -0.49, "Vzz_1e21_V_per_m2": -6.27, "asymmetry": 0, "Vzz_axis": "along c", "contact_hyperfine_field_T": null}, "Ru2": {"isomer_shift_mm_per_s": 0.18, "quadrupole_coupling_mm_per_s": null, "contact_hyperfine_field_T": null}}, "mean_isomer_shift_mm_per_s": 0.14}, "structure": {"cell": {"a": 5.223, "c": 8.95}, "sites": [["Y", "4f", "1/3", "2/3", 0.0677], ["Ru", "2a", 0, 0, 0], ["Ru", "6h", 0.8296, 0.6592, 0.25]], "relaxed_in": "r²SCAN", "starting_structure": "a calculated one from the Materials Project"}, "ground_state": {"method": "r²SCAN", "program": "dft", "energy_above_hull_meV_per_atom": 0, "magnetic_order": "ferromagnetic", "kind_of_order_is_decided_in_this_method": false}, "notes_on_the_results": {"notes": ["At Ru1 the calculation gives a contact hyperfine field of zero.", "At Ru2 the quadrupole coupling comes out as 0.10 mm/s in size. That isn't given as a value, since a coarser mesh of k-points changes it by 0.05 mm/s.", "At Ru2 the calculation gives a contact hyperfine field of zero.", "By Löwdin's projections, Ru1's d orbitals hold 7.35 electrons, and dxy + dx²−y² − (dxz + dyz)/2 − dz² is +0.22, with z along the axis of Vzz. These counts move charge from anions to cations, so they compare only between sites with like neighbours, and to about 0.03 electron. A positive imbalance makes Vzz more positive, but uneven p orbitals, which aren't counted, often outweigh it.", "The remaining notes are on the crystal's structure and ground state.", "Learned potentials relaxed some other structures of this formula and put them higher, and DFT didn't calculate them, so one may still be lower.", "The magnetic order is undecided, since the lowest states are too close to rank with confidence. DFT often gives a metal weak moments that the real one lacks, so this one's may not be real."]}, "run_times": {"this_property": ["r²SCAN single point with electric field gradients, 2 runs (12 atoms, spin-polarised): 26 s (600 k-points) and 54 s (1,008 k-points) on 16 vCPUs (AMD EPYC).", "r²SCAN single point (12 atoms, 600 k-points, spin-polarised): 40 s on 16 vCPUs (AMD EPYC).", "Together these used 32 vCPU-minutes."]}}